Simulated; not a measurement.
{"formula": "Pd2AgS", "space_group": "P2_1/c", "property": "electric field gradients and quadrupole couplings", "method": {"name": "r²SCAN", "program": "dft", "known_error": "In our tests on 74 crystals, 83 quadrupole couplings of various elements lay typically 10% from the measured ones, and within 25% four times in five, though small ones can be far off."}, "notes": ["The gradients are for atoms at rest. Vzz is the tensor's principal value of largest size. A coupling is the size of eQVzz/h, for the isotope's tabulated quadrupole moment Q (Stone, IAEA, INDC(NDS)-0833, 2021). A site's number counts its element's sites in the structure's order."], "caution": "Some of these results are doubtful; see the notes after them.", "values": {"sites": {"Pd1": {"Vzz_1e21_V_per_m2": null}, "Pd2": {"Vzz_1e21_V_per_m2": null}, "Ag": {"Vzz_1e21_V_per_m2": -2.06, "asymmetry": 0.39}, "S": {"Vzz_1e21_V_per_m2": 4.7, "asymmetry": 0.5, "Vzz_axis": "at 79° to its shortest bond (to Pd)", "isotope": "33S", "quadrupole_coupling_size_MHz": 7.89, "highest_NQR_line_MHz": 4.11}}}, "structure": {"cell": {"a": 8.974, "b": 4.926, "c": 6.007, "beta": 98.01}, "sites": [["Pd", "4e", 0.1353, 0.247, 0.4234], ["Pd", "4e", 0.3217, 0.7509, 0.4636], ["Ag", "4e", 0.4123, 0.2309, 0.7313], ["S", "4e", 0.1297, 0.6101, 0.6746]], "relaxed_in": "r²SCAN", "starting_structure": "a calculated one from the Alexandria database"}, "ground_state": {"method": "r²SCAN", "program": "dft", "energy_above_hull_meV_per_atom": 82, "magnetic_order": "none"}, "notes_on_the_results": {"notes": ["In 10²¹ V/m², Vzz comes out as −1.12 (asymmetry 0.80) at Pd1 and −2.03 (asymmetry 0.58) at Pd2. That isn't given as a value, since it's what is left of large parts that cancel, on which our codes have disagreed.", "By Löwdin's projections, S's p orbital along the axis of Vzz holds 1.42 electrons, and the two across it 1.50 each on average. These counts move charge from anions to cations, so they compare only between sites with like neighbours, and to about 0.03 electron. In our tests an imbalance of under 0.2 electron followed the gradient poorly.", "At Ag, a coarser mesh of k-points may change the gradient by up to a quarter, or by 0.04 × 10²¹ V/m² where it is small.", "Where the asymmetry is near 1, Vzz's sign and axis say little."]}, "run_times": {"this_property": ["r²SCAN single point with electric field gradients, 2 runs (16 atoms): 13 s (336 k-points) and 40 s (770 k-points) on 16 vCPUs.", "r²SCAN single point (16 atoms, 336 k-points): 20 s on 16 vCPUs (AMD EPYC).", "Together these used 19 vCPU-minutes."]}}